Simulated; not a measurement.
{"formula": "Bi2Sn2Te2S3", "space_group": "P-3m1", "property": "Bader charges", "method": {"name": "r²SCAN+rVV10, with Bader's analysis of the density", "program": "our DFT code", "known_error": "In our tests on over 100 crystals, our DFT code's and VASP's mean charges of an element differed by 0.01 e in the median, and by about 0.3 e at most, in perchlorates, where our DFT code's match a calculation with all the electrons."}, "notes": ["A Bader charge is not an oxidation state: in a salt it's usually smaller, and in an alloy it also counts how the atoms share the space.", "Our own script averages the atoms' charges, and gives any maximum of the density on a bond between two like atoms of a non-metal or metalloid to those atoms.", "The values leave out spin–orbit coupling.", "The remaining notes are on the crystal's structure and ground state.", "The ground state's two gaps alone don't show whether spin–orbit coupling has inverted the bands.", "Without spin–orbit coupling, the gap in r²SCAN+rVV10 of a compound of Pb, Bi or Po can be far wider than the real one, as it is in PbTe and Bi₂Te₃.", "With spin–orbit coupling a gap in r²SCAN+rVV10 is usually too narrow, unless the bands are inverted, so it needn't be nearer the real one than the gap without."], "caution": "The crystal's structure or ground state is in some doubt; see the notes after the results.", "structure": {"cell": {"a": 4.193, "c": 16.81}, "sites": [["Bi", "2c", 0, 0, 0.2983], ["Sn", "2d", "1/3", "2/3", 0.0969], ["Te", "2d", "1/3", "2/3", 0.4055], ["S", "1a", 0, 0, 0], ["S", "2d", "1/3", "2/3", 0.8081]], "relaxed_in": "r²SCAN+rVV10", "starting_structure": "a calculated one, made by putting other elements into a structure from the Materials Project or the Crystallography Open Database and relaxing it with the learned potential PET-OMat"}, "values": {"mean_charges_e": {"Bi": 0.92, "Sn": 1.07, "Te": -0.44, "S": -1.04}, "mean_basin_volumes_Å3": {"Bi": 25.1, "Sn": 22.4, "Te": 40.1, "S": 26.9}}, "ground_state": {"method": "r²SCAN+rVV10", "program": "our DFT code", "energy_above_hull_meV_per_atom": 45, "magnetic_order": "none"}, "notes_on_the_results": {"notes": ["The remaining notes are on the crystal's structure and ground state.", "The crystal's relaxation moved far from the starting structure."]}, "run_times": {"this_property": ["Our DFT code, r²SCAN+rVV10 single point with Bader charges (9 atoms, 225 k-points): 23 s on 4 vCPUs (AMD EPYC)."]}}